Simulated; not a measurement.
{"formula": "Ca4RhAu3", "space_group": "R-3m", "property": "plasma frequency and Fermi velocity", "method": {"name": "r²SCAN", "program": "The DFT code and BoltzTraP2 26.3.1", "known_error": "In our tests on 28 metals, its plasma frequencies missed the measured ones by 13% in the median and were mostly too high, most of all in the magnets Fe and FeSn, at 1.7 and 2.6 times the measured."}, "notes": ["BoltzTraP2 interpolated the bands from 13720 irreducible k-points. The sums over the Fermi surface are at 300 K, without spin–orbit coupling. The plasma frequency is Drude's, unscreened. All electrons are taken to have one mean free path λ, which isn't calculated. Correlations that make electrons heavier are left out."], "structure": {"cell": {"a": 5.027, "c": 24.657}, "sites": [["Ca", "6c", 0, 0, 0.1217], ["Ca", "6c", 0, 0, 0.3724], ["Rh", "3a", 0, 0, 0], ["Au", "3b", 0, 0, 0.5], ["Au", "6c", 0, 0, 0.2514]], "relaxed_in": "r²SCAN", "starting_structure": "a calculated one from the Alexandria database"}, "values": {"plasma_frequency_eV": 5.56, "rms_fermi_velocity_1e5_m_per_s": 6.86, "resistivity_times_mean_free_path_1e-16_ohm_m2": 12.3, "lowest_plasma_frequency_eV": 5.47, "highest_plasma_frequency_eV": 5.6, "resistivity_times_mean_free_path_along_best_axis_1e-16_ohm_m2": 12.2, "resistivity_times_mean_free_path_along_worst_axis_1e-16_ohm_m2": 12.5}, "ground_state": {"method": "r²SCAN", "program": "dft", "energy_above_hull_meV_per_atom": 47, "magnetic_order": "none"}, "notes_on_the_results": {"notes": ["The plasma frequency is 5.60 eV in the ab plane and 5.47 along c, with a root mean square of 5.56. On their own k-mesh, these sums have 0.56 states per eV and atom at the Fermi level.", "The resistivity times λ is 12.2 × 10⁻¹⁶ Ω m² in the ab plane and 12.5 along c, with a harmonic mean of 12.3."]}, "run_times": {"this_property": ["r²SCAN single point with band energies (8 atoms, 256 k-points, bands at 58 k-points): 12 s on 4 vCPUs (AMD EPYC).", "r²SCAN single point with band energies, 26 runs (8 atoms, 256 k-points): from 4 s (bands at 290 k-points) to 39 s (bands at 1,372 k-points) on 16 vCPUs, summing to 7.9 min.", "BoltzTraP2, band interpolation and Boltzmann transport, 5 runs (8 atoms): from 6 s (4 bands, 58 irreducible k-points) to 28 s (5 bands, 2,128 irreducible k-points) on 4 vCPUs (AMD EPYC), summing to 62 s.", "BoltzTraP2, band interpolation and Boltzmann transport, 2 runs (8 atoms, 5 bands): 2.9 min (6,228 irreducible k-points) and 14 min (13,720 irreducible k-points) on 32 vCPUs.", "Together these used 11 vCPU-hours."]}}